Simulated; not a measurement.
{"title": "On GaN(0001), with three Cl for every four top Ga atoms, one Ga atom takes 1 SCH₃ in exchange for the surface's halide", "sort": "ligand exchange", "process": "A model of a step in thermal atomic layer etching. Materials and reagents are varied systematically, so this pair needn't be a known or workable etch.", "surface": "GaN(0001), with three Cl for every four top Ga atoms. The reacting atom is one of the top Ga atoms, chosen for its bonds to Cl. It starts with 3 N and 2 Cl as neighbours, of which no Cl is terminal.", "notation": "Each energy is that of its equation's right side less the left, so it's negative where energy is released. What isn't in square brackets is a gas.", "series": [{"series": "On chlorides, heavier halides and chlorinated surfaces, a metal atom takes 1 SCH₃ in exchange for the surface's halide", "what_changes": "the surface", "here": "GaN(0001), with three Cl for every four top Ga atoms"}, {"series": "On GaN(0001), with three Cl for every four top Ga atoms, one Ga atom takes 1 of an anionic ligand in exchange for the surface's halide", "what_changes": "the ligand", "here": "SCH₃"}, {"series": "On GaN(0001), with three Cl for every four top Ga atoms, one Ga atom takes one SCH₃ after another", "what_changes": "their number", "here": 1}], "method": {"slab": "The slab was cut from the bulk crystal, with 4 bilayers, and H on three in four of the back's N atoms, which fills its bands. The lowest 2 bilayers and those H are held. For this record DFT relaxed all but the 57 held atoms of the slab's 114 (Ga₄₈N₄₈H₉Cl₉), in a periodic cell of 11.01 by 11.01 Å at 120° (1.05 nm²) that is 32.5 Å high.", "dft": "Plane-wave PAW DFT in our DFT code, with a cutoff of 570 eV (around which the plane waves fade out), a 2×2 mesh of k-points shifted from Γ by 0.5 and 0.5 of a step, Gaussian smearing of 0.02 eV and a dipole correction. Each gas is one molecule in a box, at the same cutoff. Structures were converged on r²SCAN+rVV10's own forces, to 0.03 eV/Å unless a doubt says otherwise, by our optimiser, in which a learned potential only chooses the next point. Each energy is then a single point with a search for lower electronic states, magnetic ones included. The values in HSE06-D3(BJ), rev-vdW-DF2, RPBE and ωB97M-V are such single points on r²SCAN+rVV10's structures, and not those methods' own minima or saddles. RPBE has no dispersion term, so can put a state that dispersion binds, as it does a large adsorbed molecule, far too high. The values on a finer k-mesh are single points on the same structures.", "search": "Each changed surface was searched with the potential PET-MAD-S 1.6, learned from r²SCAN without spin, with D3(BJ) added, in 144 relaxations from random starts, short hot dynamics, ligands placed anew and hops of anions. Only forms in which every ligand is whole and bonded to the reacting atom, and no other metal atom has moved by over 1.6 Å, were counted. Molecules' shapes and spins were searched with the learned potential OrbMol-v2. DFT relaxed the lowest one or few of each, and its own lowest is given. A lower form may exist."}, "known_errors": ["This sort missed our check against the temperatures at which chlorosilanes and TiCl₄ begin to etch fluoride powders, which tests only an order. Over 17 cases, the energy of an atom's whole removal from one flat face in r²SCAN+rVV10 put 28 of 38 like pairs (74%) in the measured order, where the mark was 75% and chance gives 50%. Those cases rest on seven slabs, and no other ligand or sort of surface was tested.", "A search with twice the effort and another seed led DFT to a form of one of the changed surfaces over 0.1 eV lower in 11 of 46 repeated cases (by up to 1.33 eV). Those repeats were made without any deeper search. On halides, slabs with 1.5 to 2.1 times the atoms changed 12 cases' energies by 0.076 eV on average (2.1% of their mean size), and by at most 0.22. VASP, on the same structures and where it found the same total moments, changed 26 cases' energies by 0.035 eV on average (1.3% of their mean size), and by at most 0.18. A finer k-mesh changed 24 cases' energies by 0.007 eV on average (0.2% of their mean size), and by at most 0.08.", "With two or more ligands on the atom, one search alone can miss a far lower form. ", "Molecules and crystals passed our check of the changes between like cases, against measured or tabulated enthalpies, which include the vibrations that these energies lack. r²SCAN+rVV10's mean errors, with their shares of the enthalpies' mean size, were 0.17 eV (5%) for 19 sublimations of halides, 0.10 eV (9%) for 13 gaseous dimers and adducts, 0.31 eV (33%) for 9 gas reactions that each exchange two to four F for Cl (half of it from InF₃ alone) and 0.33 eV (35%) for 4 reactions that form gaseous acetylacetonates. In the first two groups its values mostly lie above the enthalpies. On r²SCAN+rVV10's structures the four shares were 4, 8, 50 and 52% in HSE06-D3(BJ); 11, 10, 39 and 46% in rev-vdW-DF2; 43, 42, 41 and 53% in RPBE; 4, 5, 35 and 24% in ωB97M-V.", "Energies are electronic ones, extrapolated to no smearing, with no zero-point, thermal or entropy terms and no spin–orbit coupling. They hold for this slab and coverage, and the slab's size wasn't varied for this case.", "These are differences between minima. No barrier was calculated, nor any decomposition of the ligands, and each gas is the one written molecule, though some would condense or form larger ones."], "doubts": ["The slab is undoped, so the field of the crystal's spontaneous polarisation isn't screened by carriers."], "values": [{"quantity": "energy to take up the last ligand from its acid", "definition": "[the starting surface] + CH₃SH → [the surface with 1 SCH₃ on its Ga atom and 1 Cl fewer] + HCl", "eV": {"r²SCAN+rVV10": -0.09, "HSE06-D3(BJ)": -0.19, "rev-vdW-DF2": -0.12, "RPBE": 0.11, "ωB97M-V": -0.11, "r²SCAN+rVV10 on a finer k-mesh": -0.09}, "agreement": "The 4 methods with dispersion agree on the sign, and span 0.10 eV. RPBE, without dispersion, has the opposite sign to r²SCAN+rVV10."}], "states": {"about": "All of these are r²SCAN+rVV10's, unless a key names another method. An atom's number is its place in the cell, and a bonded neighbour is any atom within about 1.3 times the sum of the covalent radii. A slab's gap and edges are those of the whole thin slab at its k-points, surface states and underside included, so they aren't the material's own. Those points omit Γ, so they can overstate even the slab's gap, and serve only to compare states. The dipole is the whole cell's, and is positive where its positive end is on top. Numbers differ from state to state. Positions are those of the reacting atom, its ligands and their bonded neighbours, or of the atoms around a vacancy, with the vacuum along +z.", "each": [{"state": "the starting surface", "formula": "Ga₄₈N₄₈H₉Cl₉", "bonded_neighbours_Å": {"Ga90": "N74 1.95, N78 1.97, N81 1.98, Cl111 2.58, Cl107 2.64"}, "bonds_that_tie_it_to_the_surface_Å": {"Ga90": [1.95, 1.97, 1.98, 2.58, 2.64]}, "bader_charges_e": {"Ga90": 1.68}, "gap_eV": {"r²SCAN+rVV10": 3.03, "HSE06-D3(BJ)": 3.75}, "band_edges_from_the_vacuum_eV": {"r²SCAN+rVV10": {"highest_filled": -7.92, "lowest_empty": -4.89}, "HSE06-D3(BJ)": {"highest_filled": -8.5, "lowest_empty": -4.75}}, "dipole_e_Å": -2.03, "positions_Å": "N74 3.71 -0.10 14.73; N78 3.63 3.10 14.79; N81 6.39 1.68 14.70; Ga90 4.57 1.50 15.44; Cl107 2.76 0.96 17.29; Cl111 6.00 0.35 17.26"}, {"state": "the surface with 1 SCH₃ on its Ga atom and 1 Cl fewer", "formula": "Ga₄₈CH₁₂N₄₈SCl₈", "other_starts_relaxed_by_dft_lie_higher_by_eV": [0.13, 0.15, 0.15], "bonded_neighbours_Å": {"Ga90": "N74 1.95, N78 1.97, N81 1.99, S114 2.38"}, "bonds_that_tie_it_to_the_surface_Å": {"Ga90": [1.95, 1.97, 1.99]}, "ligands'_bonds_to_metal_atoms_Å": ["SCH₃: S114–Ga90 2.38, S114–Ga93 2.37"], "rise_from_its_starting_place_Å": -0.01, "bader_charges_e": {"Ga90": 1.61, "S114": -0.5, "sum over the ligands": -0.35}, "gap_eV": {"r²SCAN+rVV10": 2.94, "HSE06-D3(BJ)": 3.62}, "band_edges_from_the_vacuum_eV": {"r²SCAN+rVV10": {"highest_filled": -7.32, "lowest_empty": -4.38}, "HSE06-D3(BJ)": {"highest_filled": -7.87, "lowest_empty": -4.24}}, "dipole_e_Å": -1.74, "positions_Å": "N74 3.71 -0.02 14.72; N78 3.61 3.09 14.79; N81 6.47 1.68 14.67; Ga90 4.64 1.54 15.43; Ga93 7.27 0.02 15.43; S114 6.11 1.06 17.23; C115 5.76 0.42 18.88; H116 4.68 0.35 19.00; H117 6.21 -0.56 18.98; H118 6.19 1.13 19.59"}, {"state": "CH₃SH", "formula": "CH₄S", "bonded_neighbours_Å": {"H1": "S2 1.34"}, "bader_charges_e": {"H1": -0.06, "S2": 0.02}}, {"state": "HCl", "formula": "HCl", "bonded_neighbours_Å": {"H1": "Cl2 1.28"}, "bader_charges_e": {"H1": 0.29, "Cl2": -0.29}}]}, "run_times": ["r²SCAN+rVV10 relaxation in our DFT code, with the learned potential PET-MAD choosing the steps, 5 runs (114 to 118 atoms): 100 to 977 s each on 16 vCPUs (AMD EPYC, Intel Xeon).", "r²SCAN+rVV10 single point in our DFT code, with a search for lower electronic states, 5 runs (114 to 118 atoms): 146 to 404 s each on 16 vCPUs (AMD EPYC, Intel Xeon, Intel Xeon 6975P-C).", "search for low forms with the learned potential PET-MAD and D3(BJ), 2 runs (114 to 118 atoms): 1,461 to 3,644 s each on 16 vCPUs (AMD EPYC).", "rev-vdW-DF2 single point in our DFT code, with a search for lower electronic states, 2 runs (114 to 118 atoms): 173 to 282 s each on 16 vCPUs (Intel Xeon).", "RPBE single point in our DFT code, with a search for lower electronic states, 2 runs (114 to 118 atoms): 128 to 263 s each on 16 vCPUs (AMD EPYC, Intel Xeon 6975P-C).", "HSE06-D3(BJ) single point in our DFT code, with a search for lower electronic states, 2 runs (114 to 118 atoms): 27 to 31 s each on one H100.", "ωB97M-V single point in our DFT code, with a search for lower electronic states, 2 runs (114 to 118 atoms): 77 to 79 s each on one H100.", "r²SCAN+rVV10 single point in our DFT code, with a search for lower electronic states, 2 runs (114 to 118 atoms): 328 to 663 s each on 32 vCPUs (Intel Xeon).", "search for a molecule's low forms with the learned potential OrbMol-v2, 2 runs (2 to 6 atoms): 9 to 11 s each on 8 vCPUs (AMD EPYC).", "r²SCAN+rVV10 relaxation of a molecule in our DFT code, with the learned potential OrbMol-v2 choosing the steps, 2 runs (2 to 6 atoms): 13 to 18 s each on 16 vCPUs (AMD EPYC).", "r²SCAN+rVV10 single point of a molecule in our DFT code, with a search for lower electronic states, 4 runs (2 to 6 atoms): 30 to 69 s each on 8 vCPUs (AMD EPYC, AMD EPYC 9755).", "rev-vdW-DF2 single point of a molecule in our DFT code, with a search for lower electronic states, 2 runs (2 to 6 atoms): 21 to 25 s each on 8 vCPUs (AMD EPYC).", "RPBE single point of a molecule in our DFT code, with a search for lower electronic states, 2 runs (2 to 6 atoms): 9 to 13 s each on 8 vCPUs (AMD EPYC).", "HSE06-D3(BJ) single point of a molecule in our DFT code, with a search for lower electronic states, 2 runs (2 to 6 atoms): 17 to 25 s each on 8 vCPUs (AMD EPYC).", "ωB97M-V single point of a molecule in our DFT code, with a search for lower electronic states, 2 runs (2 to 6 atoms): 60 to 85 s each on 8 vCPUs (AMD EPYC)."]}